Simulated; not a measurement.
{"material": "amorphous Sb₃₅Ge₁₅Se₅₀", "nominal_atomic_percent": {"Ge": 15.0, "Sb": 35.0, "Se": 50.0}, "how_its_cells_were_made": "A learned potential (a NEP) cooled 6 melts of about 100 atoms (starting temperature 1200 K) at 0.7 K/ps, under 0.3 GPa, and another, PET-MAD, annealed them. VASP, in r²SCAN+rVV10 without spin, then relaxed each glass's atoms and volume at 0 K. The melts were cooled under a load, which was chosen to bring six trial glasses near their measured densities. So fast a quench leaves more disorder than a real glass has, and the composition may really crystallise or unmix.", "cells": 6, "density": {"method": "The volume that VASP's r²SCAN+rVV10 gave after the learned potential's quench.", "known_error": "It was about 4% under the measured density in 32 chalcogenide glasses and films.", "g_per_cm3": 5.19}, "thermal_conductivity": {"method": "Calculated by the harmonic theory of Allen and Feldman, in r²SCAN+rVV10 without spin, by our plane-wave PAW DFT code. That relaxed each cell's atoms again at its volume, to 0.003 eV/Å, and found its force constants by perturbation theory, at 300 eV and Γ. They were interpolated to 4×4×4 wavevectors, with the long-ranged forces of the Born charges. Those forces are left out in cell 3, where the filled and empty levels at that k-point, which may be a defect's, lie within 0.5 eV, and the levels there are smeared by 0.05 eV. A mode's diffusivity sums its couplings to the others by the heat flux, and we gave that sum's delta function a Gaussian's standard deviation of 0.34 to 0.36 meV, which is four spacings of the lower half of the modes. The modes have Bose–Einstein statistics, and the structure is frozen at every temperature. Anharmonicity, the long free paths of sound waves, any electrons' heat and a film's interfaces are left out.", "known_error": "It usually reads low, and it failed its check on changes. For about 35 chalcogenide glasses and films at room temperature, it gave a median of about 0.75 of the measured value, and 0.6 to 1.15 for eight in ten. Most bulk selenides read about 0.7, as did Ge₂Sb₂Te₅, the best-measured film, while one laboratory's films and two Te-rich glasses mostly read high. It followed the changes among bulk Ge–Ga–Se glasses, but among like tellurides it did worse than assuming none. Other temperatures are unchecked, and many such glasses soften or crystallise below 600 K.", "numerical_tests": "In tests on about ten chalcogenide cells, another k-point moved the value at 300 K by up to 4%, and the recommended 500 eV by about 1% at most. Leaving out the Born charges' forces lowered it by 2 to 6%. VASP's force constants, with our own sum, gave 7% more in one cell. Twice the atoms moved GeSe₂'s by −1 ± 3%.", "cautions": ["Some of these results are doubtful; see the notes after them."], "at_300_k_w_per_m_k": 0.161, "its_standard_error_over_the_cells": 0.004, "by_cell_at_300_k_w_per_m_k": {"1": 0.163, "2": 0.158, "3": 0.161, "4": 0.156, "5": 0.151, "6": 0.18}, "thermal_diffusivity_at_300_k_mm2_per_s": 0.121, "by_temperature_w_per_m_k": {"100 K": 0.147, "150 K": 0.155, "200 K": 0.159, "250 K": 0.16, "300 K": 0.161, "400 K": 0.162, "500 K": 0.163, "600 K": 0.163}, "notes_on_the_results": {"cautions": ["In cell 5, some interpolated modes away from Γ are imaginary, and are left out."]}}, "minimum_thermal_conductivity": {"method": "Cahill and Pohl's formula, for comparison, with the speeds of sound from Voigt's averages of VASP's r²SCAN+rVV10 elastic constants. For those a learned potential proposed how the ions follow a strain.", "known_error": "It reads high. For about 35 chalcogenides, the value at 300 K was a median 1.3 times the measured one, and 1.1 to 2.1 for eight in ten. Such cells' Young's moduli average about 14% under the measured ones, so the speeds are probably a little low.", "longitudinal_and_transverse_speeds_km_per_s": [2.43, 1.32], "at_300_k_w_per_m_k": 0.29, "at_high_temperature_w_per_m_k": 0.29}, "thermodynamics": {"method": "Our harmonic sums over the same r²SCAN+rVV10 modes of our DFT code, at constant volume.", "known_error": "They weren't checked against measurements. They leave out anharmonicity, expansion, the glass transition and the configurational entropy.", "heat_capacity_j_per_g_k": {"100 K": 0.2, "150 K": 0.232, "200 K": 0.246, "250 K": 0.254, "300 K": 0.258, "400 K": 0.262, "500 K": 0.264, "600 K": 0.265}, "vibrational_entropy_at_300_k_j_per_k_and_mole_of_atoms": 43.6, "zero_point_energy_mev_per_atom": 23.3}, "vibrations": {"method": "Our sums over the same harmonic r²SCAN+rVV10 modes and Allen–Feldman diffusivities of our DFT code, with the cells pooled. A participation ratio is 1 where all atoms share a mode's energy equally.", "known_error": "They weren't checked against measurements. In four cells of various glasses, VASP's wavenumbers agreed within about 5 cm⁻¹ (root mean square). So small a cell describes the lowest band poorly, and overstates a localised mode's participation ratio.", "columns": ["per cent of the modes", "their mean diffusivity in mm²/s", "per cent of the conductivity at 300 K", "their mean participation ratio at Γ", "per cent of the infrared intensity at Γ, by the Born charges of cells 1, 2, 4, 5 and 6"], "by_wavenumber_per_cm": {"0 to 20": [2.3, 0.52, 10.5, 0.4, 0.6], "20 to 40": [9.0, 0.297, 23.0, 0.46, 2.8], "40 to 60": [12.0, 0.211, 21.7, 0.48, 4.7], "60 to 80": [12.4, 0.157, 16.7, 0.46, 6.0], "80 to 100": [10.8, 0.115, 10.5, 0.39, 6.5], "100 to 120": [7.7, 0.079, 5.1, 0.32, 8.3], "120 to 140": [4.6, 0.053, 2.0, 0.17, 9.4], "140 to 160": [6.8, 0.04, 2.2, 0.16, 9.7], "160 to 180": [7.7, 0.043, 2.7, 0.17, 13.0], "180 to 200": [7.7, 0.048, 3.0, 0.19, 12.2], "200 to 220": [7.3, 0.029, 1.7, 0.14, 7.9], "220 to 240": [3.3, 0.011, 0.3, 0.07, 4.7], "240 to 260": [3.2, 0.01, 0.2, 0.06, 5.6], "260 to 280": [2.7, 0.009, 0.2, 0.06, 4.0], "280 to 300": [2.1, 0.008, 0.1, 0.04, 3.4], "300 to 320": [0.4, 0.002, 0.0, 0.03, 1.2]}}, "dielectric_response": {"method": "Perturbation theory in r²SCAN+rVV10 by our DFT code, on one shifted k-point, with the ions' part from the harmonic modes at Γ. One soft mode can dominate that part in a cell, so these are medians over cells 1, 2, 4, 5 and 6.", "known_error": "These weren't checked against measurements, and defect levels in a quenched cell's gap can inflate them. In 99 chalcogenide cells the electronic constant was a median 6% above that of a method in VASP, and the static one 9%. In cells 1, 2, 4, 5 and 6, the program warned that the k-points may be too few for this response.", "electronic_dielectric_constant": 12.6, "static_dielectric_constant": 30.5, "mean_born_charges_e": {"Ge": 2.24, "Sb": 1.96, "Se": -2.08}}, "run_times": ["r²SCAN+rVV10 relaxation, perturbation theory with a field and Allen–Feldman sums in our DFT code, 5 runs (98 to 102 atoms): 1,104 to 1,335 s each on 16 vCPUs (AMD EPYC).", "r²SCAN+rVV10 relaxation, perturbation theory and Allen–Feldman sums in our DFT code (98 atoms): 848 s on 16 vCPUs (AMD EPYC)."]}